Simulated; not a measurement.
{"formula": "Ba3ThSe7", "space_group": "Imm2", "property": "Seebeck coefficient against doping and temperature", "of": {"carriers": "electrons"}, "method": {"name": "Boltzmann equation at a constant relaxation time, on HSE06's bands with spin–orbit coupling, as our own script fitted them to its levels and r²SCAN's", "program": "The DFT code and BoltzTraP2 26.3.1", "known_error": "In our only tests with gaps over 1 eV in r²SCAN, on three oxides and TiCoSb, whose gaps reach 2.2 eV, it fell short of all 14 measured coefficients, typically by a third."}, "notes": ["BoltzTraP2 interpolated the bands from 441 k-points that symmetry leaves distinct, and misses further points near the edges by about 1 meV.", "Each mass is that of one parabolic band with as many electrons and the same conductivity or Seebeck coefficient.", "While one sign of carrier conducts, the coefficient depends on how the relaxation time changes with energy, and not on its length. The second set of values has scattering in proportion to the density of states, which in doped crystals missed measurements by more, nearly always falling short, and sometimes had the wrong sign.", "The highest power factor is sought among the dopings of 10¹⁷ to 10²¹ per cm³ that give the coefficient the carriers' own sign, and leave the Fermi level within 0.5 eV of the gap.", "Doping only moves the Fermi level in the static crystal's bands, which is crude at 10²¹ per cm³. Phonon drag and polarons are left out, and whether the crystal can be so doped or so heated isn't calculated.", "The remaining notes are on the crystal's structure and ground state.", "The gap in r²SCAN+rVV10 is typically 20 to 30% too narrow, by our tests."], "caution": "Some of these results are doubtful; see the notes after them.", "structure": {"cell": {"a": 5.825, "b": 12.484, "c": 9.534}, "sites": [["Ba", "2a", 0, 0, 0], ["Ba", "4d", 0, 0.2605, 0.2917], ["Th", "2b", 0, 0.5, 0.9072], ["Se", "2a", 0, 0, 0.3493], ["Se", "4c", 0.2955, 0, 0.699], ["Se", "4d", 0, 0.2664, 0.9479], ["Se", "4d", 0, 0.4046, 0.6113]], "relaxed_in": "r²SCAN+rVV10", "starting_structure": "a calculated one from the Materials Project"}, "values": {"net_doping_per_cm3": [1e+18, 1e+19, 1e+20, 1e+21], "seebeck_coefficient_microvolt_per_K": {"300 K": [-527, -329, -137, -16], "600 K": [-595, -397, -201, -32], "900 K": [-632, -433, -236, -46]}, "seebeck_coefficient_with_scattering_by_density_of_states_microvolt_per_K": {"300 K": [-508, -311, -122, -33], "600 K": [-579, -381, -188, -59], "900 K": [-629, -431, -238, -72]}, "seebeck_coefficient_by_axis_microvolt_per_K": {"a": {"300 K": [-529, -331, -140, -17], "600 K": [-599, -401, -206, -34], "900 K": [-637, -439, -242, -48]}, "b": {"300 K": [-449, -252, -71, 3], "600 K": [-523, -325, -136, -14], "900 K": [-566, -370, -177, -105]}, "c": {"300 K": [-513, -315, -118, 33], "600 K": [-558, -360, -158, 54], "900 K": [-578, -380, -177, 51]}}, "conductivity_over_relaxation_time_1e18_per_ohm_m_s": {"300 K": [0.074, 0.74, 7.3, 58], "600 K": [0.071, 0.7, 6.9, 58], "900 K": [0.067, 0.67, 6.6, 57]}, "conductivity_over_relaxation_time_by_axis_1e18_per_ohm_m_s": {"a": {"300 K": [0.19, 1.9, 19, 170], "600 K": [0.19, 1.9, 19, 170], "900 K": [0.18, 1.8, 18, 170]}, "b": {"300 K": [0.00045, 0.0042, 0.024, 0.043], "600 K": [0.00023, 0.0023, 0.017, 0.047], "900 K": [0.00016, 0.0016, 0.014, 0.056]}, "c": {"300 K": [0.03, 0.29, 2.7, 3.4], "600 K": [0.023, 0.23, 2.1, 3.5], "900 K": [0.018, 0.18, 1.6, 3.4]}}, "undoped_seebeck_coefficient_microvolt_per_K": {"900 K": -855}, "undoped_seebeck_coefficient_with_scattering_by_density_of_states_microvolt_per_K": {"900 K": -996}, "undoped_seebeck_coefficient_by_axis_microvolt_per_K": {"a": {"900 K": -1006}, "b": {"900 K": 1155}, "c": {"900 K": -801}}, "undoped_conductivity_over_relaxation_time_1e18_per_ohm_m_s": {"900 K": 0.00041}, "undoped_conductivity_over_relaxation_time_by_axis_1e18_per_ohm_m_s": {"a": {"900 K": 0.001}, "b": {"900 K": 7.5e-05}, "c": {"900 K": 0.00011}}, "undoped_carriers_of_each_sign_per_cm3": {"900 K": 5500000000000000.0}, "fermi_level_above_the_conduction_band_bottom_eV": {"300 K": [-0.1, -0.04, 0.04, 0.33], "600 K": [-0.25, -0.12, 0.01, 0.34], "900 K": [-0.41, -0.23, -0.03, 0.35]}, "conductivity_mass_in_electron_masses": {"300 K": [0.38, 0.38, 0.39, 0.48], "600 K": [0.4, 0.4, 0.41, 0.49], "900 K": [0.42, 0.42, 0.42, 0.49]}, "seebeck_mass_in_electron_masses": {"300 K": [1.3, 1.3, 1.2, 0.53], "600 K": [1.1, 1.1, 1.0, 0.54], "900 K": [0.97, 0.97, 0.94, 0.51]}, "highest_power_factor_over_relaxation_time_1e10_W_per_m_K2_s": {"300 K": 14, "600 K": 29, "900 K": 41}, "doping_at_that_power_factor_per_cm3": {"300 K": 7e+19, "600 K": 2e+20, "900 K": 2e+20}, "seebeck_coefficient_at_that_power_factor_microvolt_per_K": {"300 K": -161, "600 K": -164, "900 K": -172}, "gap_of_these_bands_eV": 1.72}, "ground_state": {"method": "r²SCAN+rVV10", "program": "dft", "energy_above_hull_meV_per_atom": 0, "magnetic_order": "none"}, "notes_on_the_results": {"notes": ["The bands are r²SCAN's, corrected by a fit to HSE06's own levels at 36 k-points. Near the edges the fit misses a point that is left out of it by about 3 meV, on average.", "The bands have a gap of 1.72 eV, against a gap of 1.16 eV in r²SCAN with spin–orbit coupling. HSE06 places f bands only roughly, so these results would be unreliable if the narrow f bands of Th lay near a band edge, which this calculation doesn't tell.", "Within 0.3 eV of their bottom, the conduction bands have minima at the zone-boundary point k = (0.5, 0.5, 0) (one valley). Here k is in the reciprocal axes of the conventional cell. Valleys with a barrier of under 15 meV between them count as one.", "The undoped values hang on the gap, and the coefficient above all on the assumption that electrons and holes have the same relaxation time. At 900 K they hold only for a perfect crystal, since a real one's defects can outnumber so few carriers. At 900 K the coefficient can be tens of μV/K off, since the sums count no state over 18 kT from the Fermi level. At 300 and 600 K the gap is too wide for the sums to give them.", "The values without an axis are for grains of all orientations side by side. It can conduct under 5% as well along b and along c as it does at best, so the coefficient there is of little use."]}, "run_times": {"this_property": ["r²SCAN single point, 2 runs (11 atoms): 19 s (32 k-points) and 47 s (135 k-points) on 4 vCPUs (AMD EPYC).", "r²SCAN single point with band energies (11 atoms, 32 k-points, bands at 57 k-points): 13 s on 16 vCPUs (AMD EPYC).", "r²SCAN single point with band energies (11 atoms, 32 k-points, bands at 28 k-points): 32 s on 4 vCPUs (AMD EPYC).", "r²SCAN+SOC single point with band energies, 10 runs (11 atoms, 32 k-points): from 18 s (bands at 6 k-points) to 62 s (bands at 68 k-points) on 16 vCPUs (AMD EPYC), summing to 7.5 min.", "Gaussian-process model of a hybrid's correction to the bands, 3 runs: 2 to 4 s each on 4 vCPUs (Intel Xeon), summing to 8 s.", "HSE06+SOC single point with band energies, 3 runs (11 atoms, 16 k-points, light settings): from 1.9 min (bands at 9 k-points) to 2.8 min (bands at 12 k-points) on 32 vCPUs (AMD EPYC), summing to 6.9 min.", "BoltzTraP2, band interpolation and Boltzmann transport (11 atoms, 20 bands, 441 irreducible k-points): 18 s on 4 vCPUs (Intel Xeon).", "BoltzTraP2, band interpolation and search for valleys (11 atoms, 20 bands, 441 irreducible k-points): 11 s on 4 vCPUs (Intel Xeon).", "Together these used 5.9 vCPU-hours."]}}